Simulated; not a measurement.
{"formula": "Cs2TiP4O13", "space_group": "P-1", "property": "spin–orbit splittings at the band edges", "method": {"name": "r²SCAN with spin–orbit coupling", "program": "dft", "known_error": "In our tests on 11 semiconductors with no atom heavier than tellurium, r²SCAN's split-off energies were typically 5% under the measured ones (in Carrier and Wei, arXiv:cond-mat/0403409), while its gaps are usually too narrow, and its spin splittings have had only one test against measurement (Sakano et al., arXiv:1205.3005)."}, "notes": ["The bands, and so the gap, were made self-consistent with spin–orbit coupling, with no atom moved.", "The crystal has an inversion, which with time reversal keeps every level twofold, so no band's spins are split.", "The remaining notes are on the crystal's structure and ground state.", "In a wide-gap oxide of Ti, V, Nb, Ta, Mo or W, the gap in r²SCAN is typically 0 to 15% below the measured edge of absorption, by our tests."], "values": {"r²SCAN_gap_without_the_coupling_eV": 3.26, "r²SCAN_gap_with_the_coupling_eV": 3.25, "valence_top_at": "Γ", "conduction_bottom_at": "Γ", "valence_spin_splitting_meV": 0, "valence_spin_splitting_coefficient_α_eV_Å": 0, "conduction_spin_splitting_meV": 0, "conduction_spin_splitting_coefficient_α_eV_Å": 0}, "structure": {"cell": {"a": 5.151, "b": 8.012, "c": 15.839, "alpha": 84.51, "beta": 84.09, "gamma": 80.34}, "sites": [["Cs", "2i", 0.1771, 0.2449, 0.4886], ["Cs", "2i", 0.231, 0.1977, 0.9702], ["Ti", "2i", 0.0543, 0.4363, 0.2398], ["P", "2i", 0.1663, 0.9114, 0.695], ["P", "2i", 0.1845, 0.8207, 0.2134], ["P", "2i", 0.3768, 0.7272, 0.8511], ["P", "2i", 0.4793, 0.5939, 0.3367], ["O", "2i", 0.0134, 0.0981, 0.711], ["O", "2i", 0.0387, 0.2078, 0.2917], ["O", "2i", 0.0644, 0.6692, 0.1925], ["O", "2i", 0.2118, 0.5925, 0.8328], ["O", "2i", 0.2245, 0.4735, 0.673], ["O", "2i", 0.2386, 0.9429, 0.1413], ["O", "2i", 0.2887, 0.8091, 0.9312], ["O", "2i", 0.3133, 0.9209, 0.6106], ["O", "2i", 0.3223, 0.4602, 0.3117], ["O", "2i", 0.3296, 0.3507, 0.1544], ["O", "2i", 0.3513, 0.8688, 0.7706], ["O", "2i", 0.38, 0.66, 0.4199], ["O", "2i", 0.4423, 0.7462, 0.2601]], "relaxed_in": "r²SCAN", "starting_structure": "a measured one from the Crystallography Open Database"}, "ground_state": {"method": "r²SCAN", "program": "dft", "energy_above_hull_meV_per_atom": 0, "magnetic_order": "none"}, "notes_on_the_results": {"notes": ["Without the coupling, neither edge is a threefold level that lies clear of the other bands, so no split-off energy is given."]}, "run_times": {"this_property": ["r²SCAN+SOC single point with band energies (40 atoms, 18 k-points, with a search for the band edges over many further k-points): 54 s on 16 vCPUs (AMD EPYC)."]}}